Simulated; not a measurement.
{"formula": "MnFeSn4", "space_group": "I4/mcm", "property": "magnetic ground state among collinear orders", "method": {"name": "r²SCAN", "program": "dft", "known_error": "On metals of V to Ni other than oxides and halides in our tests, it told rightly whether a magnet has a net moment or is an antiferromagnet in 82 of 96, made strong magnets' net moments 14% too large on average, and gave moments to 13 of 22 that have no magnetic order. Its competing phases and elements may have used one too. Put on one zero, their energies agreed within 0.13 meV per atom in nine of ten, but about one magnetic run in fifty ended in another state."}, "notes": ["The moments are spins alone, and a site's is that within a sphere whose radius is about 0.4 of its atom's shortest bond.", "The values with spin–orbit coupling rest on a further run, with no atom moved and the spins started along c. All the others leave it out.", "r²SCAN puts the magnetic metals Cr, Fe and Co too low in energy beside many of their compounds, so one that has been made can seem unstable, most of all where that element is among its competing phases. r²SCAN puts grey tin, the reference for Sn, about 0.1 eV per atom too far below white tin, the metal (against the real difference in Mehl et al., arXiv:2010.07168). So a metal's formation energy can be about 0.1 eV too high for each Sn atom, as our fit to measured intermetallics also finds, with a wide scatter. That changes its energy above the hull only where elemental Sn is a competing phase.", "r²SCAN can give a metal moments that are too large, or that the real one lacks, and can choose the wrong order."], "caution": "Some of these results are doubtful; see the notes after them.", "structure": {"cell": {"a": 6.628, "c": 11.24}, "sites": [["Mn", "4c", 0, 0, 0], ["Fe", "4a", 0, 0, 0.25], ["Sn", "16l", 0.1597, 0.6597, 0.1345]], "relaxed_in": "r²SCAN", "starting_structure": "a calculated one from the Alexandria database"}, "values": {"magnetic_order": "antiferromagnetic", "kind_of_order_is_decided_in_this_method": true, "net_moment_μB_per_formula_unit": 0.0, "site_moments_μB": {"Mn": [3.83, -3.83], "Fe": [2.39, -2.39], "Sn": [0.07, -0.07, 0.0]}, "with_spin_orbit": {"sizes_of_spin_moments_μB": {"Mn": 3.82, "Fe": 2.38}}, "without_it_on_the_same_k_points": {"sizes_of_spin_moments_μB": {"Mn": 3.82, "Fe": 2.38}}, "list_of_orders": [{"order": "the ground state's order (spins opposed in none of the Fe–Mn pairs at 2.81 Å and half of the Mn–Mn pairs at 4.70 Å)", "energy_meV_per_magnetic_atom": -9.3}, {"order": "parallel spins", "energy_meV_per_magnetic_atom": 0}, {"order": "spins opposed in half of the Fe–Mn pairs at 2.81 Å and all of the Mn–Mn pairs at 4.70 Å", "energy_meV_per_magnetic_atom": 24}, {"order": "spins opposed in all of the Fe–Mn pairs at 2.81 Å and all of the Mn–Mn pairs at 4.70 Å", "energy_meV_per_magnetic_atom": 115}, {"order": "Fe opposed to Mn (spins opposed in all of the Fe–Mn pairs at 2.81 Å and none of the Mn–Mn pairs at 4.70 Å)", "energy_meV_per_magnetic_atom": 382}]}, "ground_state": {"method": "r²SCAN", "program": "dft", "energy_above_hull_meV_per_atom": 93}, "notes_on_the_results": {"notes": ["By their coarse meshes of k-points, the list's energies can be several meV off.", "Another structure of this formula, one from the Materials Project in space group I422, lies 5 meV per atom below the crystal.", "Spins are parallel out to 2.81 Å, and opposed in half of the Fe–Fe pairs at 4.69 Å and in half of the Mn–Mn pairs at 4.69 Å. The spins form alternating (110) layers, 4.7 Å apart.", "This is the lowest state found from 17 collinear starts. The list's distances and energies, per Mn or Fe atom, are from rougher runs with fewer k-points, on the structure relaxed from parallel spins. With the two compared states relaxed and with the full k-points, this state lies 12.5 meV per Mn or Fe atom below parallel spins. The list leaves out further states, from +27 up.", "In its magnetic order, a distortion strains the crystal by up to 0.3% and shifts atoms by up to 0.02 Å, which is averaged out in the structure that is given."]}}